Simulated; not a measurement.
{"formula": "CsCo2InCl8", "space_group": "R-3", "property": "Bader charges", "method": {"name": "r²SCAN+U+rVV10 (U = 2.3 eV on Co), with Bader's analysis of the density", "program": "our DFT code", "known_error": "In our tests on over 100 crystals, our DFT code's and VASP's mean charges of an element differed by 0.01 e in the median, and by about 0.3 e at most, in perchlorates, where our DFT code's match a calculation with all the electrons."}, "notes": ["A Bader charge is not an oxidation state: in a salt it's usually smaller, and in an alloy it also counts how the atoms share the space.", "Our own script averages the atoms' charges, and gives any maximum of the density on a bond between two like atoms of a non-metal or metalloid to those atoms.", "The remaining notes are on the crystal's structure and ground state.", "In our tests on five chlorides and bromides, the gap in r²SCAN with a U was up to 1.5 eV too narrow.", "r²SCAN+U+rVV10 can choose the wrong magnetic order, or give one to a crystal that really has none."], "caution": "The crystal's structure or ground state is in some doubt; see the notes after the results.", "structure": {"cell": {"a": 6.305, "c": 27.314}, "sites": [["Cs", "3a", 0, 0, 0], ["Co", "6c", 0, 0, 0.2452], ["In", "3b", 0, 0, 0.5], ["Cl", "6c", 0, 0, 0.3259], ["Cl", "18f", 0.017, 0.336, 0.5534]], "relaxed_in": "r²SCAN+U+rVV10 (U = 2.3 eV on Co)", "starting_structure": "a calculated one from the Alexandria database"}, "values": {"mean_charges_e": {"Cs": 0.89, "Co": 1.23, "In": 1.76, "Cl": -0.64}, "mean_basin_volumes_Å3": {"Cs": 36.8, "Co": 12.9, "In": 13.6, "Cl": 29.7}}, "ground_state": {"method": "r²SCAN+U+rVV10", "program": "our DFT code", "energy_above_hull_meV_per_atom": 61, "magnetic_order": "antiferromagnetic", "kind_of_order_is_decided_in_this_method": false}, "notes_on_the_results": {"notes": ["The remaining notes are on the crystal's structure and ground state.", "The magnetic order is undecided, since the lowest states are too close to rank with confidence.", "The gap depends on the order: in r²SCAN+U+rVV10 and on the same k-points, another state, with a net moment of 6.0 μB per formula unit, has a gap that is 0.19 eV narrower."]}, "run_times": {"this_property": ["Our DFT code, r²SCAN+U+rVV10 single point with Bader charges (12 atoms, 196 k-points, spin-polarised): 56 s on 16 vCPUs (Intel Xeon)."]}}